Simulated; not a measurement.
{"formula": "Ba3Al2Ge2", "space_group": "Immm", "property": "vacancy", "of": {"defect": "Al vacancy", "charge": 0}, "method": {"name": "r²SCAN supercell, relaxed in a fixed cell", "program": "dft", "known_error": "In 25 pure metals the vacancy's energy was 0.3 eV from the measured one on average and up to 1.1 eV off; no alloy or metallic compound was checked, and of magnetic compounds only two oxides, whose O vacancies were 0.3 and 0.9 eV too high."}, "notes": ["It is in a supercell of 56 atoms that repeats every 10.1 Å.", "Its cell was run without spin, so no moment was looked for.", "In the compound the chemical potential of Al is at most its element's, and wherever it is lower, the vacancy costs less by as much."], "values": {"formation_energy_with_its_atom_put_in_its_element_eV": 1.46, "the_same_with_no_atom_moved_eV": 1.83, "element_as": "fcc Al (space group Fm-3m)", "change_of_net_moment_muB": null}, "structure": {"cell": {"a": 4.348, "b": 5.165, "c": 20.018}, "sites": [["Ba", "2a", 0, 0, 0], ["Ba", "4j", 0.5, 0, 0.1839], ["Al", "4i", 0, 0, 0.4353], ["Ge", "4j", 0.5, 0, 0.3651]], "relaxed_in": "r²SCAN", "starting_structure": "a calculated one from the Materials Project"}, "ground_state": {"method": "r²SCAN", "program": "dft", "energy_above_hull_meV_per_atom": 0, "magnetic_order": "none"}, "notes_on_the_results": {"notes": ["Relaxing moves the nearest atoms: 1 Al by 0.21 Å outwards; 2 Ge by 0.20 Å outwards.", "A learned potential (PET-OMat) gave DFT its first guess, and found no other low minimum by pushing the atoms around this vacancy."]}, "run_times": {"this_property": ["The learned potential PET-OMat, relaxations of a supercell with a vacancy (55 atoms, 1 defect position): 26 s on 16 vCPUs (Intel Xeon).", "r²SCAN relaxation in a fixed cell, 2 runs (8 k-points, 5 steps): 27 s (56 atoms) and 31 s (55 atoms) on 16 vCPUs (AMD EPYC).", "r²SCAN single point, 3 runs: from 17 s (55 atoms, 8 k-points) to 99 s (55 atoms, 108 k-points) on 16 vCPUs (AMD EPYC), summing to 2.5 min.", "r²SCAN single point (7 atoms, 64 k-points): 5 s on 4 vCPUs (AMD EPYC).", "Together these used 62 vCPU-minutes.", "Its runs, timed or not, include those on the perfect crystal, but not any shared ones behind its element's energy."]}}